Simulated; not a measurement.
{"formula": "Mo2Mn4Zn3C3", "space_group": "C2/c", "property": "orbital make-up of the electronic states", "method": {"name": "r²SCAN, with Löwdin's projections of the states", "program": "our DFT code", "known_error": "In our tests on 61 crystals, our DFT code and VASP agreed within 0.05 eV on a centre and 1 point on a share nine times in ten, but another choice of orbitals often changes a share by 10 to 60% of itself, and typically moves a centre by 0.1 eV, or by 0.3 for an early metal's d and 0.7 for a metal's p."}, "notes": ["Our DFT code projects the states on free atoms' orbitals, made orthogonal by Löwdin's method, and our own script averages over energy, so counts and shares are approximate.", "A shell's centre is the mean energy of the middle 80% of its filled states, over all its element's atoms, and its marks are the means around their 10% and 90% points. Its count includes its share of the bonds, so a formally empty shell has one too.", "In our tests against measurement (in arXiv:1505.05245 and arXiv:2007.11150), r²SCAN put the d states of Zn and Cd 1.6 to 3.2 eV too high.", "Energies are from the Fermi level, and states are counted down to −12 eV, or −17 for Mo 4d, Zn 3d and C 2p. A shell may have gaps between its marks, so its centre is a mean and needn't be a level. Weight in a distant band can pull a mark far out, and the centre too.", "Densities of states are of both spins, and are converged to about 5%, except beside narrow peaks and in dips. Those at the Fermi level are averaged over about 0.1 eV, so beside a steep edge they take in its tail.", "The rest of the states lies in shells that aren't named, such as most elements' outer s, or in no orbital, as between the atoms. Most metals' empty p shells aren't projected on, so their neighbours' counts and shares take in part of that weight.", "The remaining notes are on the crystal's structure and ground state.", "r²SCAN can give a metal moments that are too large, or that the real one lacks, and can choose the wrong order."], "values": {"filled_shells": {"Mo 4d": {"electrons_per_atom": 5.4, "centre_eV": -3.27, "lower_mark_eV": -7.9, "upper_mark_eV": -0.6}, "Mn 3d": {"electrons_per_atom": 5.6, "centre_eV": -2.73, "lower_mark_eV": -5.4, "upper_mark_eV": -0.8}, "Zn 3d": {"electrons_per_atom": 10.0, "centre_eV": -7.32, "lower_mark_eV": -7.7, "upper_mark_eV": -6.9}, "C 2p": {"electrons_per_atom": 3.4, "centre_eV": -5.05, "lower_mark_eV": -6.9, "upper_mark_eV": -2.0}}, "states_at_the_fermi_level_per_eV_per_atom": 0.14, "mean_states_per_eV_per_atom_in_ranges_from_the_fermi_level": {"−1.5 to 0 eV": 0.57, "−0.3 to 0 eV": 0.37, "0 to 0.3 eV": 0.35, "0 to 1.5 eV": 0.47}, "shares_at_the_fermi_level_percent": {"Mn 3d": 46, "Mo 4d": 33, "C 2p": 6, "Zn 3d": 1, "the rest": 14}, "states_at_the_fermi_level_per_eV_per_atom_of_its_element": {"Mo 4d": 0.28, "Mn 3d": 0.19, "Zn 3d": 0.004, "C 2p": 0.036}}, "structure": {"cell": {"a": 8.826, "b": 5.082, "c": 13.145, "beta": 102.99}, "sites": [["Mo", "8f", 0.0544, 0.0847, 0.9088], ["Mn", "8f", 0.1113, 0.4166, 0.0851], ["Mn", "8f", 0.222, 0.4157, 0.4149], ["Zn", "4e", 0, 0.5312, 0.25], ["Zn", "8f", 0.1927, 0.1095, 0.2499], ["C", "4c", 0.25, 0.25, 0], ["C", "8f", 0.0847, 0.2539, 0.5]], "relaxed_in": "r²SCAN", "starting_structure": "a calculated one from the Open Quantum Materials Database"}, "ground_state": {"method": "r²SCAN", "program": "our DFT code", "energy_above_hull_meV_per_atom": 54, "magnetic_order": "antiferromagnetic"}, "notes_on_the_results": {"notes": ["Within 1.5 eV of the Fermi level the density of states, per eV and atom and averaged over about 0.1 eV, is highest (0.79) at −1.35 eV. Within 1.5 eV of the Fermi level it is lowest (0.14) at the Fermi level."]}, "run_times": {"this_property": ["Our DFT code, r²SCAN single point with density of states (24 atoms, 8×8×8 k-mesh, 15×15×15 k-mesh for the density of states, spin-polarised): 29 min on 16 vCPUs (Intel Xeon)."]}}